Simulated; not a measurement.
{"formula": "SnS2", "space_group": "P6_3mc", "property": "Seebeck coefficient against doping and temperature", "of": {"carriers": "holes"}, "method": {"name": "Boltzmann equation at a constant relaxation time, on r²SCAN's bands with spin–orbit coupling and without rVV10", "program": "The DFT code and BoltzTraP2 26.3.1"}, "notes": ["BoltzTraP2 interpolated the bands from 155 k-points that symmetry leaves distinct, and misses further points near the edges by about 2 meV.", "Each mass is that of one parabolic band with as many holes and the same conductivity or Seebeck coefficient.", "The values without an axis are for grains of all orientations side by side.", "While one sign of carrier conducts, the coefficient depends on how the relaxation time changes with energy, and not on its length. The second set of values has scattering in proportion to the density of states, which in doped crystals missed measurements by more, nearly always falling short, and sometimes had the wrong sign.", "Doping only moves the Fermi level in the static crystal's bands, which is crude at 10²¹ per cm³. Phonon drag and polarons are left out, and whether the crystal can be so doped or so heated isn't calculated.", "The remaining notes are on the crystal's structure and ground state.", "The gap in r²SCAN+rVV10 is typically 20 to 30% too narrow, by our tests."], "caution": "Some of these results are doubtful; see the notes after them.", "values": {"net_doping_per_cm3": [1e+18, 1e+19, 1e+20, 1e+21], "seebeck_coefficient_microvolt_per_K": {"300 K": [700, 502, 304, 120], "600 K": [787, 588, 391, 202], "900 K": [840, 644, 447, 254]}, "seebeck_coefficient_with_scattering_by_density_of_states_microvolt_per_K": {"300 K": [677, 478, 281, 90], "600 K": [743, 544, 346, 153], "900 K": [760, 592, 395, 202]}, "seebeck_coefficient_by_axis_microvolt_per_K": {"a": {"300 K": [737, 539, 342, 166], "600 K": [841, 643, 445, 252], "900 K": [881, 688, 490, 292]}, "c": {"300 K": [689, 491, 292, 101], "600 K": [757, 558, 360, 168], "900 K": [807, 609, 411, 219]}}, "conductivity_over_relaxation_time_1e18_per_ohm_m_s": {"300 K": [0.019, 0.19, 1.9, 17], "600 K": [0.016, 0.16, 1.6, 15], "900 K": [0.015, 0.15, 1.4, 14]}, "conductivity_over_relaxation_time_by_axis_1e18_per_ohm_m_s": {"a": {"300 K": [0.0069, 0.069, 0.69, 7.6], "600 K": [0.0087, 0.087, 0.88, 9.4], "900 K": [0.0098, 0.098, 0.98, 10]}, "c": {"300 K": [0.044, 0.44, 4.3, 36], "600 K": [0.032, 0.32, 3.1, 28], "900 K": [0.024, 0.24, 2.4, 22]}}, "undoped_seebeck_coefficient_microvolt_per_K": {"900 K": -558}, "undoped_seebeck_coefficient_with_scattering_by_density_of_states_microvolt_per_K": {"900 K": -880}, "undoped_seebeck_coefficient_by_axis_microvolt_per_K": {"a": {"900 K": -730}, "c": {"900 K": -62}}, "undoped_conductivity_over_relaxation_time_1e18_per_ohm_m_s": {"900 K": 0.0013}, "undoped_conductivity_over_relaxation_time_by_axis_1e18_per_ohm_m_s": {"a": {"900 K": 0.0015}, "c": {"900 K": 0.001}}, "undoped_carriers_of_each_sign_per_cm3": {"900 K": 1.8e+16}, "fermi_level_below_the_valence_band_top_eV": {"300 K": [-0.16, -0.1, -0.04, 0.05], "600 K": [-0.36, -0.24, -0.12, 0.02], "900 K": [-0.59, -0.41, -0.23, -0.04]}, "conductivity_mass_in_electron_masses": {"300 K": [1.5, 1.5, 1.5, 1.7], "600 K": [1.7, 1.7, 1.7, 1.8], "900 K": [1.9, 1.9, 1.9, 2.0]}, "seebeck_mass_in_electron_masses": {"300 K": [5.0, 5.0, 4.9, 4.5], "600 K": [4.8, 4.8, 4.8, 4.9], "900 K": [5.0, 5.0, 5.0, 5.0]}, "highest_power_factor_over_relaxation_time_1e10_W_per_m_K2_s": {"300 K": 26, "600 K": 63, "900 K": 90}, "doping_at_that_power_factor_per_cm3": {"300 K": 5e+20, "600 K": 1e+21, "900 K": 1e+21}, "seebeck_coefficient_at_that_power_factor_microvolt_per_K": {"300 K": 167, "600 K": 202, "900 K": 254}, "gap_of_these_bands_eV": 1.59}, "structure": {"cell": {"a": 3.661, "c": 11.943}, "sites": [["Sn", "2b", "1/3", "2/3", 0], ["S", "2a", 0, 0, 0.1227], ["S", "2b", "1/3", "2/3", 0.3774]], "relaxed_in": "r²SCAN+rVV10", "starting_structure": "a calculated one from the Materials Project"}, "ground_state": {"method": "r²SCAN+rVV10", "program": "dft", "energy_above_hull_meV_per_atom": 0, "magnetic_order": "none"}, "notes_on_the_results": {"notes": ["The bands have a gap of 1.59 eV, against a gap of 1.59 eV without spin–orbit coupling.", "Within 0.3 eV of their top, the valence bands have maxima at Γ (one valley), at a point near k = (0.18, 0, 0) (6 valleys, 0.10 eV lower), at a point near k = (0.14, 0, 0.5) (6 valleys, with one spin, 0.18 eV lower), at a point near k = (0.18, 0.18, 0.5) (6 valleys, 0.23 eV lower) and further off at other points. Here k is in the reciprocal axes of the conventional cell. Valleys with a barrier of under 15 meV between them count as one. Where the coupling parts the spins, a valley that is named for a point may lie beside it.", "At 900 K and light doping, the undoped crystal's own electrons and holes shrink the second set's values, which then hang on the gap.", "The undoped values hang on the gap, and the coefficient above all on the assumption that electrons and holes have the same relaxation time. At 900 K they hold only for a perfect crystal, since a real one's defects can outnumber so few carriers. At 900 K the coefficient can be tens of μV/K off, since the sums count no state over 18 kT from the Fermi level. At 300 and 600 K the gap is too wide for the sums to give them.", "The highest power factor is sought among the dopings of 10¹⁷ to 10²¹ per cm³ that give the coefficient the carriers' own sign, and leave the Fermi level within 0.5 eV of the gap. At 600 and 900 K it is still rising at one of those limits."], "on_the_method": {"known_error": "In our only tests with gaps over 1 eV in r²SCAN, on three oxides and TiCoSb, whose gaps reach 2.2 eV, it fell short of all 14 measured coefficients, typically by a third."}}, "run_times": {"this_property": ["r²SCAN single point, 2 runs (6 atoms): 9 s (98 k-points) and 13 s (400 k-points) on 4 vCPUs (Intel Xeon).", "r²SCAN single point with band energies, 3 runs (6 atoms, 98 k-points): from 9 s (bands at 8 k-points) to 19 s (bands at 64 k-points) on 4 vCPUs (Intel Xeon), summing to 38 s.", "r²SCAN+SOC single point with band energies, 2 runs (6 atoms, 98 k-points): 11 s (bands at 42 k-points) and 23 s (bands at 133 k-points) on 16 vCPUs (Intel Xeon).", "r²SCAN+SOC single point with band energies (6 atoms, 98 k-points, bands at 20 k-points): 10 s on 4 vCPUs (Intel Xeon 6975P-C).", "BoltzTraP2, band interpolation and Boltzmann transport (6 atoms, 24 bands, 155 irreducible k-points): 10 s on 4 vCPUs (Intel Xeon).", "BoltzTraP2, band interpolation and search for valleys (6 atoms, 24 bands, 155 irreducible k-points): 11 s on 4 vCPUs (Intel Xeon).", "Together these used 15 vCPU-minutes."]}}